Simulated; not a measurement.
{"film": "amorphous In–Zn oxide (In:Zn = 2:1)", "defect": "one H in an oxygen vacancy", "method": "Plane-wave PAW DFT in VASP 6.6.1, with the potentials In_d, Ga_d_GW, Zn, O and H, at 450 eV, in a periodic amorphous cell of about 72 metal atoms, made self-consistent at the one k-point (¼, ¼, ¼). Each run begins with a rough one in PBEsol, which in a charged cell gives a BRMIX warning, as it starts from neutral atoms. Every run is a single point at a structure that r²SCAN relaxed in our DFT code, in a cell that a learned potential had quenched. A defect's structure is a minimum from a search about one site. It needn't be the lowest there, nor its charge the stable one. The cell has one defect for about 100 O, and a uniform background cancels any charge. Its O are matched to the perfect film's by the least movement, which also names any vacant site, and a distance from the defect is from the nearest of that site and its H. r²SCAN and LAK are meta-GGAs, and HSE06 is a screened hybrid. A shift is a core electron's binding energy, as XPS sees it, less its element's mean in the perfect cell. An initial-state shift has no hole, and is that of the depth of r²SCAN's 1s level, for the metals too. A shift with the hole comes from the cost in total energy of taking an electron from one atom's O 1s, In 3d, Ga 2p or Zn 2p shell and out of the cell, while the valence electrons relax, without spin, and the atoms and the other core electrons are held. That cost less the 1s level's depth is set against its mean over eight O, or two atoms of that metal, drawn at random from the perfect cell, and the difference is added to the initial-state shift. A defect's cell is aligned with the perfect one on the levels of the half of the atoms that lie furthest from the defect. The atoms described are any hydroxyl's O, the nearest metal to any H on metal and, where electrons are trapped, the nearby metal or pair of metals whose spheres gain most s electrons in r²SCAN. Beside an H, those must also match the metals that hold the electrons in our DFT code. If that leaves no O or no metal, the most changed one is added, which is that within 4 Å whose 1s level the defect moves most, up or down. In, Ga and Zn count as bonded to O within 2.65, 2.35 and 2.5 Å, and to H within 2.45, 2.2 and 2.25, and H to O within 1.3.", "film's_making": "The film is modelled by 8 cubic, periodic and stoichiometric cells of 168 atoms, with no surface and no hydrogen of their own. A learned potential cooled each from a melt, at 30 K/ps from 1,900 to 700 K, at no pressure. Most compositions were cooled more slowly, but those like this one then tend to crystallise. r²SCAN relaxed the cells to zero pressure, though a cube keeps a shear stress of about 1 GPa, and aged them: it put a vacancy (neutral, and +2) or a proton at each O, or a hydride beside each metal atom, relaxed, undid that and relaxed again, and kept any form that was over 0.04 eV lower with no O–O or metal–metal bond. A wider search can still find lower ones. A sputtered or ALD film isn't made so, and its structure may differ.", "known_errors": "An initial-state shift can have the wrong sign beside a defect: in our first 450 or so defects, r²SCAN's hole added 0.4 to 1.0 eV at a hydroxyl, and took 0.3 to 1.0 eV from a metal with trapped electrons, 0.2 ± 0.1 from a hydride's metal and 0.1 ± 0.2 from an O beside a vacancy. Beside a charged defect that was alone, with no free carriers, the shifts would be roughly 0.2 eV higher for each positive charge and lower for each negative one, which can be 100% of them, and that isn't added. The few drawn atoms leave the zero of the shifts with a hole unsure by about 0.04 eV, or 8% of a shift of 0.5 eV. In five defects' cells, a cutoff of 600 eV or four k-points moved r²SCAN's shifts by at most 0.01 eV, or 2% of their mean size. Between gases, such shifts were within about 5% of those of PySCF with all electrons, though each metal had only two or three gases. No larger cell was tried, and no second code has repeated a film.", "lab_check": "Against hydroxyls' measured O 1s shifts in eight crystalline hydroxides and oxyhydroxides, r²SCAN's were 14% (0.16 eV) off on average, mostly too small, which passes our bar of 25%. LAK's and HSE06's were 12% off. In amorphous InGaZnO₄, ZnGa₂O₄ and ZnAl₂O₄, seven separations of O 1s from a metal's line, less the same in that metal's own oxide, were 92% (0.23 eV) off in r²SCAN, which misses that bar, though the sources themselves scatter by 0.1 to 0.3 eV. The shifts of metal–metal bonds in GaSe and InSe had the right sign and were 33% too small, but are too few for a test. No shift at a vacancy or a hydride was checked.", "series": "XPS shifts: single H atoms in oxygen vacancies in amorphous In–Zn oxide (In:Zn = 2:1)", "cell": {"name": "cell 1, site 108", "atoms_with_no_defect": "In48 Zn24 O96", "side_Å": 13.05, "film's_density_g/cm³": 6.48}, "charge": "−1", "hydrogen_is": "H on metal", "metals_about_the_vacant_site_in_the_perfect_film": "In2Zn2", "atoms_within_4_Å_of_the_defect_or_described_below,_by_their_numbers_in_this_cell,_xyz_in_Å": "the vacant site: -0.82 -0.48 -1.48; H 167: 0.00 0.00 0.00; Zn 66: -2.33 0.38 -1.73; Zn 69: -0.64 -1.61 0.49; In 45: -0.61 -1.51 -2.95; In 30: 0.99 0.90 -1.38; Zn 51: -1.14 1.09 1.46; O 93: 1.37 -0.87 -2.46; O 132: -1.40 -0.75 2.06; O 97: -2.16 1.67 -0.10; O 160: 0.54 2.72 -0.35; O 88: 0.91 -2.65 -0.05; O 92: 2.81 0.52 -0.35; O 157: -2.31 -2.60 0.05; O 164: -1.97 2.10 -2.76; O 150: -3.91 -0.70 -1.12; O 154: 0.28 2.01 2.40; O 165: -2.25 -2.96 -3.10; In 19: 2.63 -1.77 -1.05; Zn 55: -3.46 -2.52 -1.70; O 148: 1.87 -0.91 2.73; Zn 65: -1.21 3.07 -1.19; In 8: 1.90 2.75 1.21; Zn 56: -0.50 2.15 -4.02; O 84: 0.51 -3.61 -2.95; O 143: 1.21 2.31 -2.93; O 130: -1.00 -1.39 -5.16; In 23: 3.55 -0.22 1.59", "about_this_form": ["This form is a minimum in r²SCAN, but not in HSE06. Relaxing it in HSE06 in our DFT code led to another structure, with a move of 0.7 Å and a formation energy about 0.1 eV lower. All values here, HSE06's included, are at r²SCAN's structure.", "In r²SCAN this form's highest filled level lies over the conduction edge or within 0.3 eV of it, so in a larger cell the band may take its electrons.", "Its H is bonded as at charge +1, and metals nearby trap the two further electrons. Except in Ga-rich films with no In, such forms nearly always lie over their site's form at +1 in HSE06, even with the Fermi level at the conduction edge."], "atoms": [{"line": "O 1s of atom 97", "is": "the most changed O within 4 Å", "neighbours_(and_how_many_O_each_metal_has)": "Zn at 1.96 Å (4 O), Zn at 2.01 Å (4 O), Zn at 2.09 Å (3 O), In at 2.11 Å (5 O)", "from_the_defect_Å": 2.73, "in_the_perfect_film": "Zn at 1.97 Å (4 O), Zn at 1.98 Å (5 O), Zn at 1.99 Å (4 O), In at 2.06 Å (5 O)", "moved_from_there_Å": 0.27, "initial-state_shift_in_r²SCAN_eV": 0.1, "of_which_the_change_from_the_perfect_film_eV": 0.34, "shift_with_the_hole_eV": {"r²SCAN": 0.08, "LAK": 0.05, "HSE06": 0.02}}, {"line": "Zn 2p of atom 69", "is": "the nearest metal to an H on metal", "neighbours": "O at 1.94, 1.95 and 1.99 Å; H at 1.80 Å; nearest metal Zn at 2.92 Å", "from_the_defect_Å": 1.8, "in_the_perfect_film": "O at 1.95, 1.96, 1.97 and 2.04 Å; nearest metal Zn at 3.05 Å", "moved_from_there_Å": 0.26, "initial-state_shift_in_r²SCAN_eV": 0.59, "of_which_the_change_from_the_perfect_film_eV": 0.67, "shift_with_the_hole_eV": {"r²SCAN": 0.12, "LAK": 0.09, "HSE06": 0.09}}, {"line": "In 3d of atom 45", "is": "a metal with a share of the trapped electrons", "neighbours": "O at 2.14, 2.19, 2.24 and 2.38 Å; nearest metal Zn at 2.84 Å", "from_the_defect_Å": 1.81, "in_the_perfect_film": "O at 2.09, 2.12, 2.13, 2.17 and 2.19 Å; nearest metal Zn at 3.09 Å", "moved_from_there_Å": 0.43, "s_electrons_gained_in_r²SCAN": 0.13, "initial-state_shift_in_r²SCAN_eV": 0.21, "of_which_the_change_from_the_perfect_film_eV": 0.03, "shift_with_the_hole_eV": {"r²SCAN": -0.53, "LAK": -0.57, "HSE06": -0.62}}, {"line": "Zn 2p of atom 66", "is": "a metal with a share of the trapped electrons", "neighbours": "O at 2.01, 2.04 and 2.09 Å; nearest metal In at 2.84 Å", "from_the_defect_Å": 1.75, "in_the_perfect_film": "O at 1.95, 1.96, 1.99 and 2.05 Å; nearest metal Zn at 2.84 Å", "moved_from_there_Å": 0.3, "s_electrons_gained_in_r²SCAN": 0.05, "initial-state_shift_in_r²SCAN_eV": 0.71, "of_which_the_change_from_the_perfect_film_eV": 0.77, "shift_with_the_hole_eV": {"r²SCAN": -0.15, "LAK": -0.2, "HSE06": -0.22}}], "other_atoms_within_4_Å": {"columns": "the atom (and its neighbours), its distance from the defect in Å, its initial-state shift in r²SCAN, and the change in that from the perfect film, in eV", "rows": ["In 30 (4 O and 1 H, was 5 O) 1.92 0.13 0.27", "Zn 51 (4 O and 1 H, was 5 O) 2.15 -0.04 0.42", "O 93 (In3) 2.44 -0.17 -0.07", "O 132 (InZn2) 2.60 -0.21 0.00", "O 160 (In3Zn, was In2Zn2) 2.80 -0.25 0.10", "O 88 (In2Zn2) 2.80 0.28 0.02", "O 92 (In4) 2.88 0.17 0.07", "O 157 (In2Zn2) 3.01 0.12 0.15", "O 164 (InZn3) 3.10 0.02 -0.01", "O 150 (InZn3) 3.11 0.17 0.00", "O 154 (In3Zn) 3.15 0.04 0.26", "O 165 (In2Zn2) 3.29 -0.15 -0.28", "In 19 (6 O) 3.34 0.12 0.20", "Zn 55 (4 O) 3.34 0.27 0.07", "O 148 (In3) 3.43 -0.16 0.05", "Zn 65 (4 O) 3.51 0.19 0.28", "In 8 (5 O) 3.56 -0.48 0.03", "Zn 56 (4 O) 3.67 0.23 -0.08", "O 84 (In3Zn) 3.71 -0.17 -0.27", "O 143 (In2Zn2) 3.75 -0.05 -0.29", "O 130 (In4) 3.80 0.20 -0.16", "In 23 (6 O) 3.89 -0.10 0.03"]}, "initial-state_shifts_in_r²SCAN_of_the_cell's_95_O": {"mean_change_from_the_perfect_film_of_the_15_within_4_Å_eV": -0.01, "greatest_eV": {"here": 0.84, "at_the_same_sites_in_the_perfect_film": 0.78}, "number_over_+0.8_eV": {"here": 1, "at_the_same_sites_in_the_perfect_film": 0}}, "rough_addition_to_the_shifts_beside_the_defect_if_it_were_alone,_with_no_background_or_free_carriers,_as_a_point_charge_in_the_film's_calculated_static_permittivity_eV": -0.18, "mean_seconds_for_one_hole_on_16_vCPUs,_with_the_last_two_starting_from_r²SCAN's_orbitals": {"the start in PBEsol": 185, "r²SCAN": 356, "LAK": 392, "HSE06": 1910}, "run_times": ["r²SCAN ground state, with core levels and field gradients, in VASP, 2 runs (168 atoms): 677 to 982 s each on 16 vCPUs (AMD EPYC).", "single points with a core hole in r²SCAN, then LAK, then HSE06, in VASP, 4 runs (168 atoms): 2,254 to 3,353 s each on 16 vCPUs (AMD EPYC, Intel Xeon).", "LAK ground state, with core levels and field gradients, in VASP (168 atoms): 504 s on 16 vCPUs (AMD EPYC).", "HSE06 ground state, with core levels and field gradients, in VASP (168 atoms): 2,928 s on 16 vCPUs (AMD EPYC)."]}